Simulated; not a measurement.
{"formula": "ScPO4", "space_group": "P6_3mc", "property": "phonon spectrum", "method": {"name": "harmonic phonons by finite displacements in r²SCAN", "program": "The DFT code for the forces and phonopy 4.13 for the interpolation, with our own scripts for the force constants and sums", "known_error": "In our tests of r²SCAN on insulators without moments, the highest optical frequency at Γ, without any longitudinal shift, was typically 1.3% from the measured one (91 crystals) and the entropy at 298 K 1.2% (62), with nine in ten within about 6 and 4%, but one soft polar mode was 30% too low."}, "notes": ["The force constants are from frozen waves at 4 distinct wavevectors, on a superlattice that is at least 11 Å across. 2 further waves were calculated apart, and the interpolation doesn't use them.", "The LO–TO splitting is from Born charges and ε∞ found by perturbation theory with r²SCAN.", "The sums over the modes are given whether or not the crystal survives to each temperature, and leave out anharmonicity and thermal expansion.", "An instability between the calculated wavevectors could be missed, as could a weak one to a uniform strain.", "The Debye temperature is that of a Debye spectrum with the same mean frequency, and can lie far from the usual one, which rests on the sound waves.", "Wavevectors q are in the reciprocal axes of the conventional cell.", "The remaining notes are on the crystal's structure and ground state.", "The gap in r²SCAN is typically 20 to 30% too narrow, by our tests."], "caution": "Some of these results are doubtful; see the notes after them.", "values": {"has_imaginary_modes": null, "highest_frequency_cm-1": 1206, "optical_frequencies_at_gamma_cm-1": [3, 3, 14, 15, 19, 19, 144, 144, 237, 328, 328, 340, 348, 351, 351, 371, 371, 375, 375, 614, 614, 615, 616, 617, 617, 1028, 1028, 1028, 1028, 1028, 1101, 1104, 1195], "frequencies_at_zone_boundary_cm-1": {"A": [7, 7, 7, 7, 15, 15, 99, 99, 99, 99, 146, 146, 341, 341, 341, 341, 373, 373, 373, 373, 394, 394, 614, 614, 616, 616, 616, 616, 1028, 1028, 1028, 1028, 1103, 1103, 1191, 1191], "M": [10, 12, 18, 82, 100, 116, 135, 139, 143, 153, 218, 240, 316, 317, 327, 327, 350, 350, 356, 375, 382, 390, 588, 598, 618, 623, 624, 637, 1030, 1030, 1031, 1034, 1102, 1103, 1193, 1206], "L": [13, 13, 27, 27, 98, 98, 144, 144, 147, 147, 242, 242, 321, 321, 323, 323, 339, 339, 365, 365, 393, 393, 600, 600, 621, 621, 623, 623, 1030, 1030, 1031, 1031, 1102, 1102, 1201, 1201]}, "dispersion_cm-1": {"(ζ, 0, 0)": {"ζ = 0": [0, 0, 0, 3, 3, 14, 15, 19, 19, 144, 144, 237, 328, 328, 340, 348, 351, 371, 371, 375, 375, 425, 614, 614, 615, 616, 617, 617, 1028, 1028, 1028, 1028, 1101, 1104, 1187, 1195], "ζ = 1/4": [8, 10, 18, 49, 64, 97, 98, 112, 136, 139, 145, 226, 320, 324, 340, 341, 353, 363, 368, 375, 380, 406, 591, 607, 616, 618, 621, 635, 1029, 1029, 1029, 1033, 1102, 1103, 1190, 1201], "ζ = 1/2": [10, 12, 18, 82, 100, 116, 135, 139, 143, 153, 218, 240, 316, 317, 327, 327, 350, 350, 356, 375, 382, 390, 588, 598, 618, 623, 624, 637, 1030, 1030, 1031, 1034, 1102, 1103, 1193, 1206]}, "(ζ, ζ, 0)": {"ζ = 0": [0, 0, 0, 3, 3, 14, 15, 19, 19, 144, 144, 237, 328, 328, 340, 348, 351, 371, 371, 375, 375, 425, 614, 614, 615, 616, 617, 617, 1028, 1028, 1028, 1028, 1101, 1104, 1187, 1195], "ζ = 1/3": [18, 98, 98, 114, 114, 121, 121, 123, 127, 156, 217, 217, 316, 324, 324, 327, 358, 358, 360, 370, 370, 383, 583, 583, 625, 627, 627, 639, 1032, 1032, 1032, 1034, 1102, 1102, 1200, 1200], "ζ = 1/2": [10, 12, 18, 82, 100, 116, 135, 139, 143, 153, 218, 240, 316, 317, 327, 327, 350, 350, 356, 375, 382, 390, 588, 598, 618, 623, 624, 637, 1030, 1030, 1031, 1034, 1102, 1103, 1193, 1206]}, "(0, 0, ζ)": {"ζ = 0": [0, 0, 0, 3, 3, 14, 15, 19, 19, 144, 144, 237, 328, 328, 340, 351, 351, 371, 371, 375, 375, 423, 614, 614, 615, 616, 617, 617, 1028, 1028, 1028, 1028, 1101, 1104, 1188, 1195], "ζ = 1/4*": [5, 5, 9, 9, 14, 15, 54, 54, 75, 131, 131, 206, 332, 332, 348, 348, 362, 371, 371, 375, 375, 416, 614, 615, 615, 615, 617, 617, 1028, 1028, 1028, 1028, 1102, 1104, 1189, 1194], "ζ = 1/2": [7, 7, 7, 7, 15, 15, 99, 99, 99, 99, 146, 146, 341, 341, 341, 341, 373, 373, 373, 373, 394, 394, 614, 614, 616, 616, 616, 616, 1028, 1028, 1028, 1028, 1103, 1103, 1191, 1191]}}, "density_of_states": {"bin_width_cm-1": 100, "percent_of_modes": [15, 14, 4, 27, 1, 5, 12, 0, 0, 0, 11, 10, 1]}, "mean_frequency_cm-1": 478, "mean_frequency_by_element_cm-1": {"Sc": 329, "P": 657, "O": 471}, "debye_temperature_of_the_mean_frequency_K": 918, "widest_gap_cm-1": 374, "branch_groups": [{"branches": 12, "range_cm-1": [0, 247], "kinetic_energy_percent": {"O": 76, "P": 12, "Sc": 12}}, {"branches": 10, "range_cm-1": [316, 425], "kinetic_energy_percent": {"O": 62, "Sc": 38}}, {"branches": 6, "range_cm-1": [573, 651], "kinetic_energy_percent": {"O": 46, "P": 41, "Sc": 13}}, {"branches": 4, "range_cm-1": [1025, 1048], "kinetic_energy_percent": {"O": 64, "P": 36}}, {"branches": 2, "range_cm-1": [1101, 1104], "kinetic_energy_percent": {"O": 97}}, {"branches": 2, "range_cm-1": [1187, 1206], "kinetic_energy_percent": {"O": 68, "P": 32}}], "zero_point_energy_meV_per_atom": 89.0, "vibrational_free_energy_meV_per_atom": {"50 K": 88, "100 K": 85, "200 K": 73, "298 K": 55, "600 K": -33, "1000 K": -201}, "vibrational_entropy_J_per_K_mol_atoms": {"50 K": 3.7, "100 K": 7.8, "200 K": 15.0, "298 K": 20.9, "600 K": 34.3, "1000 K": 45.9}, "isochoric_heat_capacity_J_per_K_mol_atoms": {"50 K": 4.4, "100 K": 7.8, "200 K": 13.1, "298 K": 16.5, "600 K": 21.5, "1000 K": 23.5}, "isochoric_specific_heat_at_298_K_J_per_g_K": 0.706, "mean_on_site_force_constant_N_per_m": {"Sc": 369, "P": 1034, "O": 354}, "rms_displacement_along_one_axis_at_298_K_Å": null, "rms_displacement_along_one_axis_at_0_K_Å": null, "rms_displacement_by_axis_at_298_K_Å": null}, "measured": ["Measured on ScPO4 (I41/amd): heat capacity 93.05 J/(mol K) (298 K).", "Measured on ScPO4 (I41/amd): heat capacity 15.51 J/(K·mol of atoms) (298 K)."], "structure": {"cell": {"a": 5.696, "c": 9.265}, "sites": [["Sc", "2b", "1/3", "2/3", 0], ["P", "2b", "1/3", "2/3", 0.3759], ["O", "2b", "1/3", "2/3", 0.2108], ["O", "6c", 0.4796, 0.5204, 0.431]], "relaxed_in": "r²SCAN", "starting_structure": "a calculated one from the Open Quantum Materials Database"}, "ground_state": {"method": "r²SCAN", "program": "dft", "energy_above_hull_meV_per_atom": 153, "magnetic_order": "none"}, "notes_on_the_results": {"notes": ["No mode is imaginary at the wavevectors that were calculated. Between them the interpolation dips to 18i cm⁻¹ in a few modes, which is probably its own error. Calculated directly at q = (1/4, 0, 0), where it gave 18i, the lowest mode is 8 cm⁻¹. At its other dips, calculated directly, the lowest mode is 10 cm⁻¹ at q = (1/5, 0, 2/5) and 18 cm⁻¹ at K.", "The mode of 3 cm⁻¹ at Γ is within the calculation's noise of zero, and so might be imaginary.", "The optical frequencies at Γ are without the shift of the longitudinal modes, which takes none above the highest.", "The zone's boundary is listed only where a wave doubles the cell. The softest mode there has 58% of its kinetic energy on O, 25% on Sc and 17% on P, and moves the atoms mostly perpendicular to c. O moves furthest.", "The displacements are unsettled and may be far off, and the sums at 50 to 200 K are less sure than the rest, since they rest on the longest waves, which the interpolation makes too soft.", "The dispersion's lines are in the reciprocal axes of the conventional cell, and run from Γ up to the wave that doubles the primitive cell. A point with * is interpolated, which is least sure for the lowest branches, and can make a real mode imaginary. At ζ = 0 the longitudinal modes have their shift for that direction. Here the interpolation may well make the lowest modes too soft.", "The remaining notes are on the crystal's structure and ground state.", "The crystal lies 153 meV per atom above another structure of this formula, a measured one (COD 9001949) in space group I4_1/amd."]}, "run_times": {"this_property": ["r²SCAN single point, 14 runs (12 atoms): from 9 s (48 k-points) to 28 s (4×4×4 k-mesh) on 4 vCPUs (Intel Xeon), summing to 4.8 min.", "r²SCAN single point, 66 runs: from 9 s (24 atoms, 32 k-points) to 38 s (36 atoms, 3×3×3 k-mesh) on 16 vCPUs, summing to 23 min.", "r²SCAN DFPT permittivity and Born charges with their ground state (12 atoms, 48 k-points, further k-points of its own for the field's response): 7 s on 16 vCPUs (Intel Xeon).", "phonopy, phonon spectrum and thermal properties from given force constants (12 atoms): 4 s on 4 vCPUs (Intel Xeon).", "phonopy, phonon density of states from given force constants (12 atoms): 2 s on 4 vCPUs (Intel Xeon).", "phonopy, phonon dispersion from given force constants (12 atoms): 1 s on 4 vCPUs (Intel Xeon).", "Together these used 6.4 vCPU-hours."]}}